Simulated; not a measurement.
{"formula": "Tb3Mn3Ga2Si", "space_group": "P-62m", "property": "Raman spectrum", "method": {"name": "harmonic modes at Γ, from force constants by displacements in r²SCAN", "program": "Our DFT code, with our own scripts for the modes and their symmetries", "known_error": "In our tests on 8 metals, half of 23 measured Raman lines were met within 2.1%, but three were 13 to 15% off."}, "notes": ["Only a few kinds of bond are examined in naming a mode's motion, so it may also stretch others.", "The lines' areas aren't calculated.", "The magnetic order has less symmetry than the atoms, and the modes are averaged over its domains, so any splitting that it causes is left out.", "Scattering by magnons is left out.", "The k-points can move a metal's low modes far: in our tests a denser mesh raised one by half in one metal, and made a large imaginary one real in another.", "Our tests of these vibrations against measurement had no crystal with a partly filled 4f shell in the core.", "The remaining notes are on the crystal's structure and ground state.", "Tb is calculated as trivalent, with its 4f electrons held in the core, so their moment and levels are left out. Its PAW file is pslibrary's, regenerated with an added f projector that was set by agreement with VASP.", "r²SCAN can give a metal moments that are too large, or that the real one lacks, and can choose the wrong order.", "r²SCAN's large moments on Mn made several metals' volumes over 5% too large in our tests."], "caution": "Some of these results are doubtful; see the notes after them.", "values": {"lines_allowed_by_symmetry": 10, "strongest_line_cm-1": null, "strongest_line_percent_of_area": null, "strongest_line_efficiency_1e-9_per_cm_per_sr": null, "total_efficiency_1e-9_per_cm_per_sr": null, "lines": [{"frequency_cm-1": 88, "symmetry": "E′", "kinetic_energy_and_motion": "Tb 75%, Ga 16%"}, {"frequency_cm-1": 91, "symmetry": "A1′", "kinetic_energy_and_motion": "Tb 98%"}, {"frequency_cm-1": 102, "symmetry": "E″", "kinetic_energy_and_motion": "Tb 100%"}, {"frequency_cm-1": 137, "symmetry": "E′", "kinetic_energy_and_motion": "Mn 59%, Tb 36%"}, {"frequency_cm-1": 149, "symmetry": "E′", "kinetic_energy_and_motion": "Ga 55%, Mn 42%"}, {"frequency_cm-1": 160, "symmetry": "E″", "kinetic_energy_and_motion": "Mn 100%"}, {"frequency_cm-1": 171, "symmetry": "E′", "kinetic_energy_and_motion": "Mn 52%, Ga 45%"}, {"frequency_cm-1": 174, "symmetry": "E′", "kinetic_energy_and_motion": "Ga 61%, Tb 24%"}, {"frequency_cm-1": 182, "symmetry": "A1′", "kinetic_energy_and_motion": "Mn 98%"}, {"frequency_cm-1": 252, "symmetry": "E′", "kinetic_energy_and_motion": "Si 89%; stretches Mn–Si"}], "optical_modes_by_where_symmetry_allows_them": {"Raman": "2A1′ + 2E″", "infrared": "3A2″", "Raman and infrared": "6E′", "neither Raman nor infrared": "A1″ + 2A2′"}}, "structure": {"cell": {"a": 7.107, "c": 4.157}, "sites": [["Tb", "3f", 0.4163, 0, 0], ["Mn", "3g", 0.7701, 0, 0.5], ["Ga", "2d", "1/3", "2/3", 0.5], ["Si", "1a", 0, 0, 0]], "relaxed_in": "r²SCAN", "starting_structure": "a calculated one from the Materials Project"}, "ground_state": {"method": "r²SCAN", "program": "our DFT code", "energy_above_hull_meV_per_atom": 30, "magnetic_order_without_4f_moments": "antiferromagnetic"}, "notes_on_the_results": {"notes": ["In r²SCAN the crystal has no gap, so any laser would be in resonance.", "A separate calculation of its harmonic spectrum, by frozen waves, found no imaginary mode at its own wavevectors.", "The remaining notes are on the crystal's structure and ground state.", "The crystal lies 30 meV per atom above another structure of this formula, one from the Materials Project in space group P-6.", "A non-collinear magnetic order, of which none was calculated, is likely to be lower.", "In its magnetic order, a distortion strains the crystal by up to 0.7% and shifts atoms by up to 0.03 Å, which is averaged out in the structure that is given."]}, "run_times": {"this_property": ["Our DFT code, r²SCAN finite-difference Γ-point phonons with their ground state (18 atoms, 240 k-points, spin-polarised): 2.3 h on 16 vCPUs (Intel Xeon)."]}}